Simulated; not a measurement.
{"material": "Ta₃Sn on Si(001)", "family": "metallic compounds on silicon and germanium", "design": {"semiconductor": "Si", "face": "(001)", "contact": "Ta3Sn"}, "name": "Ta₃Sn on Si(001)", "semiconductor": "Si", "semiconductor_face": "(001)", "contact": "Ta3Sn", "contact_structure": "relaxed from COD 4123983", "contact_space_group": "Pm-3n", "spin": "none, so any magnetic order is left out", "terminating_element": null, "segregated_element": null, "method": "Periodic cells of alternating semiconductor and contact, each with two interfaces and its own orientation of the contact, which takes the strain. The learned potential PET-MAD chose each cell's endings and arrangement. Our DFT code then relaxed all but the semiconductor's middle in r²SCAN (PAW, 480 eV). A barrier joins r²SCAN's Fermi level to the bulk's HSE06 band edges through the electrostatic potential in that middle, with spin–orbit coupling in the valence edge. It and the interface energy are means of the cell's two interfaces. The interface energy is against the bulk semiconductor and the strained contact, whose strain energy is the learned potential's, at the chemical potentials given, which are in the middle of any range that is left free, and against the pure element for any added atoms. That with no reservoir has each cell at the potentials that favour it least, of those that the two crystals allow. A relaxation has settled once its forces are under 0.12 eV/Å and the next step promises under 0.03 eV, or once they are under 0.35 eV/Å and two steps have gained under 0.03 eV.", "check_against_measurements": {"summary": "This method failed its comparison with measurements on such contacts. Against published barriers of 12 compound contacts on Si and Ge, half of them sputtered nitrides and most with one reading, it was 0.30 eV off (root mean square). The difference between two contacts was 0.36 eV off, which is worse than the 0.26 eV of predicting none, and had the right sign in only 7 of 18 pairs that differ by 0.2 eV or more. Three of the nitrides, including the worst miss, had an amorphous layer at the interface, which the calculation lacks, but it fails without them too. SiGe and interface energies are unchecked. So these values are this method's, and aren't known to be a real contact's.", "properties": {}}, "notes": ["every interface is clean and at 0 K; the search lets the outer 3 to 4 Å of each crystal mix, which for a reactive metal can take up most or all of the contact, as that may be only 11 Å thick", "the search is short and can miss the lowest arrangement, and the barriers have no image lowering or band bending", "the k-mesh is shifted to leave out the zone's centre, so states at a band's very edge aren't sampled; a negative barrier means that the Fermi level lies in the band, and its size is rough", "VASP supplied the band edges' small steps from the k-mesh to the true extrema, and the spin–orbit shift"], "caution": "Some of these results are doubtful; see the notes after them.", "electron_barrier_eV": 0.4, "hole_barrier_eV": 0.72, "hse06_band_gap_eV": 1.12, "interface_energy_J_per_m2": 0.76, "interface_energy_with_no_reservoir_J_per_m2": 0.78, "values_are": "means over the cells", "cells_without_a_result": 0, "barrier_standard_error_eV": 0.14, "barrier_standard_error_is": "from the 0.14 eV by which such a contact's cells usually scatter", "chemical_potentials_against_the_elements_eV": {"Si": 0.0, "Ta": -0.08, "Sn": -0.23}, "cells": [{"contact_face": "(100)", "contact_strains_percent": [2.8, 2.8], "area_angstrom2": 59.2, "formula": "Si68Sn14Ta44", "electron_barrier_eV": 0.4, "hole_barrier_eV": 0.72, "interface_energy_J_per_m2": 0.76, "depth_of_the_deepest_atom_whose_bonding_differs_from_the_bulks_angstrom": 5.4, "k_mesh": [4, 4, 1], "largest_force_eV_per_angstrom": 0.222, "relaxation_settled": true, "thickest_mixed_layer_angstrom": 2.3, "contact_atoms": 58, "contact_atoms_over_3.6_angstrom_from_the_semiconductors": 38, "structure_from_the_learned_potential": {"lattice_angstrom": [[7.693, 0.0, 0.0], [0.0, 7.693, 0.0], [0.304, -0.024, 40.675]], "species": ["Sn", "Ta", "Sn", "Ta", "Ta", "Ta", "Ta", "Ta", "Ta", "Ta", "Ta", "Sn", "Ta", "Sn", "Si", "Si", "Si", "Si", "Si", "Si", "Ta", "Si", "Ta", "Si", "Si", "Si", "Si", "Si", "Si", "Si", "Si", "Si", "Si", "Si", "Si", "Si", "Si", "Si", "Si", "Si", "Si", "Si", "Si", "Si", "Si", "Si", "Si", "Si", "Si", "Si", "Si", "Si", "Si", "Si", "Si", "Si", "Si", "Si", "Si", "Si", "Si", "Si", "Si", "Si", "Si", "Si", "Si", "Si", "Si", "Si", "Si", "Si", "Si", "Si", "Si", "Si", "Si", "Ta", "Si", "Ta", "Si", "Si", "Si", "Si", "Si", "Si", "Sn", "Ta", "Sn", "Ta", "Ta", "Ta", "Ta", "Ta", "Ta", "Ta", "Ta", "Sn", "Ta", "Sn", "Ta", "Ta", "Ta", "Ta", "Ta", "Ta", "Sn", "Sn", "Ta", "Ta", "Ta", "Ta", "Sn", "Sn", "Ta", "Ta", "Ta", "Ta", "Ta", "Ta", "Ta", "Ta", "Sn", "Sn", "Ta", "Ta"], "cartesian_positions_angstrom": [[5.585, 2.938, -15.262], [6.607, 0.029, -15.188], [1.749, 6.771, -15.142], [4.618, 5.798, -15.148], [0.784, 1.92, -15.138], [2.729, 3.889, -15.096], [7.577, 4.784, -13.682], [3.726, 0.937, -13.65], [6.558, 1.83, -12.847], [4.642, 3.894, -12.692], [2.784, 5.748, -12.656], [5.713, 6.704, -12.595], [0.787, 7.641, -12.496], [1.756, 2.825, -12.514], [6.73, 3.867, -11.308], [4.525, 1.912, -11.094], [2.988, 0.13, -11.089], [0.853, 5.406, -11.024], [4.207, 5.855, -10.422], [7.346, 1.642, -10.401], [2.838, 3.797, -10.049], [1.815, 1.548, -9.374], [-0.016, 3.889, -8.964], [5.979, 5.856, -8.9], [5.551, 1.971, -8.849], [1.855, 5.713, -8.636], [5.629, 3.929, -7.49], [2.092, 3.665, -7.498], [1.885, 0.049, -7.522], [5.734, 0.039, -7.492], [3.849, 3.838, -6.025], [3.812, 0.002, -6.148], [0.03, 3.834, -6.172], [-0.024, 0.02, -6.135], [3.846, 5.77, -4.76], [3.846, 1.923, -4.76], [0.0, 5.77, -4.76], [0.0, 1.923, -4.76], [5.77, 1.923, -3.4], [5.77, 5.77, -3.4], [1.923, 1.923, -3.4], [1.923, 5.77, -3.4], [5.77, 3.846, -2.04], [5.77, 7.693, -2.04], [1.923, 3.846, -2.04], [1.923, 7.693, -2.04], [0.0, 0.0, -0.68], [0.0, 3.846, -0.68], [3.846, 0.0, -0.68], [3.846, 3.846, -0.68], [0.0, 1.923, 0.68], [0.0, 5.77, 0.68], [3.846, 1.923, 0.68], [3.846, 5.77, 0.68], [1.923, 5.77, 2.04], [1.923, 1.923, 2.04], [5.77, 5.77, 2.04], [5.77, 1.923, 2.04], [1.923, 7.693, 3.4], [1.923, 3.846, 3.4], [5.77, 7.693, 3.4], [5.77, 3.846, 3.4], [3.846, 3.846, 4.76], [3.846, 0.0, 4.76], [0.0, 3.846, 4.76], [0.0, 0.0, 4.76], [3.852, 5.776, 6.022], [3.881, 1.921, 6.148], [7.672, 5.782, 6.168], [7.716, 1.904, 6.136], [1.957, 1.888, 7.491], [5.806, 1.882, 7.523], [5.605, 5.967, 7.493], [2.071, 5.685, 7.485], [5.828, 3.915, 8.631], [2.146, 7.645, 8.844], [1.705, 3.765, 8.893], [7.704, 5.725, 8.953], [5.877, 0.41, 9.395], [4.845, 5.842, 10.038], [0.349, 0.282, 10.395], [3.459, 3.802, 10.433], [6.829, 4.216, 11.016], [4.69, 1.811, 11.08], [3.164, 0.022, 11.093], [0.954, 5.745, 11.296], [5.938, 6.8, 12.508], [6.898, 1.975, 12.481], [1.974, 2.915, 12.611], [4.901, 3.867, 12.652], [3.042, 5.72, 12.676], [1.13, 0.093, 12.836], [3.965, 0.988, 13.645], [0.106, 4.834, 13.672], [4.968, 5.73, 15.089], [6.912, 7.697, 15.134], [3.078, 3.821, 15.148], [5.948, 2.846, 15.136], [1.091, 1.892, 15.187], [2.11, 6.679, 15.251], [0.143, 4.779, 16.394], [4.003, 0.977, 16.382], [6.892, 1.892, 17.723], [3.052, 5.734, 17.77], [1.094, 7.691, 17.757], [4.947, 3.838, 17.719], [2.076, 2.875, 17.754], [5.911, 6.712, 17.716], [0.15, 4.802, 19.022], [3.996, 0.941, 19.019], [3.052, 3.85, 20.341], [6.897, 7.696, 20.324], [5.919, 2.872, 20.314], [2.074, 6.723, 20.353], [1.1, 1.9, 20.345], [4.946, 5.745, 20.327], [0.151, 4.788, 21.647], [3.998, 0.956, 21.652], [6.898, 1.894, 22.906], [3.045, 5.748, 22.947], [1.1, 7.693, 22.943], [4.94, 3.852, 22.896], [2.08, 2.878, 22.954], [5.914, 6.717, 22.919], [0.162, 4.814, 24.273], [3.993, 0.925, 24.287]]}, "structure_relaxed_in_r2scan": {"lattice_angstrom": [[7.693, 0.0, 0.0], [0.0, 7.693, 0.0], [0.243, 0.021, 40.676]], "species": ["Sn", "Ta", "Sn", "Ta", "Ta", "Ta", "Ta", "Ta", "Ta", "Ta", "Ta", "Sn", "Ta", "Sn", "Si", "Si", "Si", "Si", "Si", "Si", "Ta", "Si", "Ta", "Si", "Si", "Si", "Si", "Si", "Si", "Si", "Si", "Si", "Si", "Si", "Si", "Si", "Si", "Si", "Si", "Si", "Si", "Si", "Si", "Si", "Si", "Si", "Si", "Si", "Si", "Si", "Si", "Si", "Si", "Si", "Si", "Si", "Si", "Si", "Si", "Si", "Si", "Si", "Si", "Si", "Si", "Si", "Si", "Si", "Si", "Si", "Si", "Si", "Si", "Si", "Si", "Si", "Si", "Ta", "Si", "Ta", "Si", "Si", "Si", "Si", "Si", "Si", "Sn", "Ta", "Sn", "Ta", "Ta", "Ta", "Ta", "Ta", "Ta", "Ta", "Ta", "Sn", "Ta", "Sn", "Ta", "Ta", "Ta", "Ta", "Ta", "Ta", "Sn", "Sn", "Ta", "Ta", "Ta", "Ta", "Sn", "Sn", "Ta", "Ta", "Ta", "Ta", "Ta", "Ta", "Ta", "Ta", "Sn", "Sn", "Ta", "Ta"], "cartesian_positions_angstrom": [[5.662, 2.916, -15.259], [6.653, -0.031, -15.185], [1.809, 6.752, -15.153], [4.652, 5.774, -15.192], [0.833, 1.886, -15.18], [2.768, 3.872, -15.166], [7.637, 4.763, -13.685], [3.765, 0.872, -13.611], [6.577, 1.76, -12.812], [4.662, 3.829, -12.67], [2.77, 5.651, -12.668], [5.734, 6.648, -12.612], [0.864, 7.634, -12.462], [1.814, 2.788, -12.631], [6.75, 3.901, -11.312], [4.555, 1.88, -11.022], [3.12, 0.023, -11.1], [0.844, 5.447, -10.993], [4.283, 5.724, -10.468], [7.462, 1.738, -10.416], [2.766, 3.761, -10.116], [1.944, 1.415, -9.504], [-0.026, 3.903, -8.98], [5.975, 5.836, -8.872], [5.569, 2.011, -8.845], [1.902, 5.702, -8.681], [5.588, 3.938, -7.473], [2.064, 3.661, -7.517], [1.909, 0.033, -7.559], [5.754, 0.049, -7.514], [3.816, 3.836, -6.022], [3.827, 0.005, -6.164], [0.006, 3.842, -6.162], [-0.007, 0.024, -6.15], [3.846, 5.77, -4.76], [3.846, 1.923, -4.76], [0.0, 5.77, -4.76], [0.0, 1.923, -4.76], [5.77, 1.923, -3.4], [5.77, 5.77, -3.4], [1.923, 1.923, -3.4], [1.923, 5.77, -3.4], [5.77, 3.846, -2.04], [5.77, 7.693, -2.04], [1.923, 3.846, -2.04], [1.923, 7.693, -2.04], [0.0, 0.0, -0.68], [0.0, 3.846, -0.68], [3.846, 0.0, -0.68], [3.846, 3.846, -0.68], [0.0, 1.923, 0.68], [0.0, 5.77, 0.68], [3.846, 1.923, 0.68], [3.846, 5.77, 0.68], [1.923, 5.77, 2.04], [1.923, 1.923, 2.04], [5.77, 5.77, 2.04], [5.77, 1.923, 2.04], [1.923, 7.693, 3.4], [1.923, 3.846, 3.4], [5.77, 7.693, 3.4], [5.77, 3.846, 3.4], [3.846, 3.846, 4.76], [3.846, 0.0, 4.76], [0.0, 3.846, 4.76], [0.0, 0.0, 4.76], [3.878, 5.78, 6.018], [3.873, 1.918, 6.166], [7.689, 5.774, 6.16], [7.704, 1.898, 6.151], [1.946, 1.875, 7.513], [5.791, 1.883, 7.566], [5.63, 5.946, 7.509], [2.108, 5.677, 7.469], [5.797, 3.912, 8.68], [2.142, 7.602, 8.841], [1.718, 3.786, 8.865], [7.719, 5.725, 8.976], [5.764, 0.493, 9.511], [4.902, 5.845, 10.098], [0.257, 0.186, 10.419], [3.381, 3.878, 10.495], [6.842, 4.173, 10.982], [4.577, 1.888, 11.096], [3.145, 0.034, 11.027], [0.948, 5.705, 11.307], [5.883, 6.812, 12.612], [6.84, 1.972, 12.446], [1.972, 2.955, 12.645], [4.928, 3.954, 12.669], [3.033, 5.771, 12.67], [1.127, 0.158, 12.812], [3.941, 1.039, 13.607], [0.066, 4.838, 13.677], [4.941, 5.734, 15.159], [6.871, 7.716, 15.168], [3.059, 3.832, 15.21], [5.898, 2.852, 15.147], [1.058, 1.95, 15.183], [2.044, 6.69, 15.256], [0.089, 4.788, 16.398], [3.944, 0.984, 16.386], [6.891, 1.905, 17.741], [3.052, 5.751, 17.788], [1.064, 7.74, 17.786], [4.913, 3.883, 17.733], [2.054, 2.9, 17.768], [5.896, 6.744, 17.734], [0.119, 4.832, 19.032], [3.983, 0.96, 19.021], [3.046, 3.883, 20.36], [6.895, 7.724, 20.336], [5.901, 2.881, 20.315], [2.06, 6.731, 20.359], [1.066, 1.889, 20.339], [4.919, 5.731, 20.314], [0.144, 4.786, 21.642], [3.975, 0.962, 21.654], [6.896, 1.88, 22.893], [3.046, 5.737, 22.945], [1.068, 7.714, 22.929], [4.908, 3.869, 22.883], [2.065, 2.876, 22.937], [5.904, 6.716, 22.913], [0.174, 4.831, 24.277], [4.016, 0.941, 24.29]]}}], "notes_on_the_results": {"notes": ["in its cell the two crystals have mixed, so the interface isn't abrupt: the barrier there is that of the mixed layer found, and not of the contact's own crystal and face, and the interface energy includes the heat of that reaction, as far as this thin cell and short search let it go"]}, "run_times": ["structure search with the learned potential PET-MAD (126 atoms): 663 s on 16 vCPUs (AMD EPYC).", "r²SCAN relaxation in our DFT code (126 atoms): 216 s on 16 vCPUs (AMD EPYC).", "r²SCAN single point in our DFT code (126 atoms): 625 s on 16 vCPUs (AMD EPYC)."]}